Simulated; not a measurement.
{"series": "A radical breaks one of a surface atom's bonds (the etchant: H; the surface: Ge(100)-(2×1), with one Br on each dimer atom; the site: 1; the atom's end groups: Br; the atom's bonds to the solid: 3; the atom that the radical attacks: the reacting one; the kind of bond: one to the solid)", "what_changes": "the bond", "about": "These values are gathered from the members' own records, and the series may have further members that aren't given here. A pair of members is compared in the methods that have both. The methods disagree on it if two put it in opposite orders, each by more than any stated margin, and it's otherwise too close to tell if one is within that margin. Signs are counted likewise. A percentage is null where the mean size is within the margin. Agreement between methods doesn't show that they're right.", "quantities": [{"quantity": "the reaction energy, in eV", "methods_and_checks": [{"for": ["to *Ge (a back bond)"], "about": "Plane-wave PAW DFT on slabs in VASP 6.6.1, with no zero-point terms. A learned potential proposed the structures, r²SCAN+rVV10 converged them, and any other method is a single point on those. For five abstractions of H from silanes and germane by H or Br atoms in the gas, whose measured activation energies are 0.03 to 0.22 eV, r²SCAN+rVV10 and HSE06-D3(BJ) gave no barrier, and CCSD(T) on r²SCAN+rVV10's paths was 67% too low, so all missed our mark. The highest step of one atom's removal didn't predict the measured activation energies of eight whole etches of Si and SiO₂, and missed our mark. Three of those, all by halogens or their atoms, had a stage for which no path to a stable product was found, and the other five were off by 0.8 eV on average (about 80%). These checks, and any counts of repeated searches, are from calculations in our DFT code, another code. The quickest 26 of 28 steps that were searched afresh in both codes had the same sort of outcome, though in one a search found only a part of the path. Their r²SCAN+rVV10 barriers and other energies differed by a mean 0.018 eV (under 2%), and by at most 0.05 eV but for two reaction energies (0.13 and 0.28 eV), whose searches probably found different products. The other 2 weren't compared. RPBE has no dispersion term, so can put a state that dispersion binds, as it does a large adsorbed molecule, far too high. The methods' agreement is therefore also counted without it. A value “on a cluster” is a hybrid's on the slab, corrected to the named method on a cluster that is cut from it, and so isn't independent of that hybrid's."}, {"for": ["to *GeBr (a dimer bond)"], "about": "Plane-wave PAW DFT on slabs in VASP 6.6.1, with no zero-point terms. A learned potential proposed the structures, r²SCAN+rVV10 converged them, and any other method is a single point on those. For five abstractions of H from silanes and germane by H or Br atoms in the gas, whose measured activation energies are 0.03 to 0.22 eV, r²SCAN+rVV10 and HSE06-D3(BJ) gave no barrier, and CCSD(T) on r²SCAN+rVV10's paths was 67% too low, so all missed our mark. The highest step of one atom's removal didn't predict the measured activation energies of eight whole etches of Si and SiO₂, and missed our mark. Three of those, all by halogens or their atoms, had a stage for which no path to a stable product was found, and the other five were off by 0.8 eV on average (about 80%). These checks, and any counts of repeated searches, are from calculations in our DFT code, another code. The quickest 26 of 28 steps that were searched afresh in both codes had the same sort of outcome, though in one a search found only a part of the path. Their r²SCAN+rVV10 barriers and other energies differed by a mean 0.018 eV (under 2%), and by at most 0.05 eV but for two reaction energies (0.13 and 0.28 eV), whose searches probably found different products. The other 2 weren't compared. RPBE has no dispersion term, so can put a state that dispersion binds, as it does a large adsorbed molecule, far too high. The methods' agreement is therefore also counted without it."}], "members": [{"member": "to *Ge (a back bond)", "note": "Its own record lists a doubt. A search for the etchant's first reaction there has a record of its own.", "r²SCAN+rVV10": -0.93, "HSE06-D3(BJ)": -0.84, "rev-vdW-DF2": -1.1, "RPBE": -0.69, "ωB97M-V on a cluster": -0.95}, {"member": "to *GeBr (a dimer bond)", "note": "Its own record lists a doubt. A search for the etchant's first reaction there has a record of its own. It's to the lowest product found. The first search's product gives -1.12 eV in r²SCAN+rVV10.", "r²SCAN+rVV10": -1.42, "HSE06-D3(BJ)": -1.33, "rev-vdW-DF2": -1.57, "RPBE": -1.14}], "agreement": {"margin": 0.03, "all methods but RPBE and ωB97M-V on a cluster": {"on_each_member's_sign": {"agree": 2, "disagree": 0}, "on_each_pair's_order": {"agree": 1, "disagree": 0}}, "all methods": {"on_each_member's_sign": {"agree": 2, "disagree": 0}, "on_each_pair's_order": {"agree": 1, "disagree": 0}}, "HSE06-D3(BJ) against r²SCAN+rVV10": {"on_each_member's_sign": {"agree": 2, "disagree": 0}, "on_each_pair's_order": {"agree": 1, "disagree": 0}, "mean_difference": 0.09, "mean_absolute_difference_as_percent_of_the_mean_size": 7.7, "mean_absolute_difference_in_changes_between_members_as_percent_of_their_mean_size": 0.0}, "rev-vdW-DF2 against r²SCAN+rVV10": {"on_each_member's_sign": {"agree": 2, "disagree": 0}, "on_each_pair's_order": {"agree": 1, "disagree": 0}, "mean_difference": -0.16, "mean_absolute_difference_as_percent_of_the_mean_size": 13.6, "mean_absolute_difference_in_changes_between_members_as_percent_of_their_mean_size": 4.1}, "RPBE against r²SCAN+rVV10": {"on_each_member's_sign": {"agree": 2, "disagree": 0}, "on_each_pair's_order": {"agree": 1, "disagree": 0}, "mean_difference": 0.26, "mean_absolute_difference_as_percent_of_the_mean_size": 22.1, "mean_absolute_difference_in_changes_between_members_as_percent_of_their_mean_size": 8.2}}}]}